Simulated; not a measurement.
{"material": "amorphous Ti₀.₆Al₀.₄O₁.₈ on monolayer MoS₂", "family": "amorphous insulators on monolayer channels", "design": {"channel": "MoS2", "host": "Ti", "guest": "Al", "share": 0.4, "nitrogen": 0}, "what": "one periodic stack of amorphous Ti₀.₆Al₀.₄O₁.₈ and monolayer MoS₂, with two interfaces", "formula": "Al18Mo12Ti27H8O85S24", "method": "A stack is periodic, with one perfect trigonal prismatic sheet of 12 formula units between the two faces of a film of the insulator. The film was melted and quenched alone by the learned potential PET-MAD, with every mass set to 25 u, and four hydrogens on each face, which extra anions balance (two H₂O in an oxide). Restraints kept it within 21 Å, the anions apart, and each hydrogen on an anion near its face. That potential, with D3's dispersion, laid the sheet on the film and set the stack's height. Then r²SCAN+rVV10 relaxed its atoms for up to about eight steps at Γ, and r²SCAN at one other k-point lined up the sheet and the film's middle by the potentials at their atoms. The insulator's edges are medians over 6 cells of the glass alone, which PET-MAD quenched and r²SCAN relaxed. They are from PBE0 with 1/ε∞ of exact exchange, in one snapshot of PET-MAD's zero-point and 300 K vibrations. The sheet is cut from the 2H crystal, as r²SCAN+rVV10 relaxes that. Its edges are the free sheet's in HSE06, each moved as spin–orbit coupling moves r²SCAN's. The code is our DFT code, but for the crystal, the spin–orbit shifts and the glass's ε∞, which are VASP's.", "check_against_measurements": {"summary": "This method failed its check, against 20 barriers for holes by photoemission on MoS₂ and WS₂ of one or more layers. A change of insulator was 1.31 eV off (root mean square), where 0.5 was allowed and predicting no change gives 1.28. The values were 1.0 eV off, and the worst, one each of TiO₂ and ZnO, 2.5 eV. Three changes of channel on silica were 0.95 eV off, against 0.57. Six conduction edges by internal photoemission were from 0.4 eV too low to 1.4 eV too high. These figures are from before hydrogen was tethered to the anions in the melt. The channel's gap, which the barrier for electrons subtracts, is unchecked, as are the density, the permittivity and the bonds.", "properties": {}}, "caveats": ["The barriers rest on the dipoles of the film's faces, which the potential and the assumed amount of hydrogen set, and the standard errors leave that out. The potential feels no long-range field, and nothing keeps a film unpolarised. So a stack's barriers are for the film's middle, between faces whose own can differ by 2 eV. An insulator that is grown on a sheet may meet it quite differently, and its screening of the sheet's gap isn't included.", "A stack has a gap if r²SCAN gives it over 0.3 eV at its one k-point. The others are averaged in, and the mean is unsound if they are the majority.", "By our own rule, a cell is partly crystallised if its cations' strongest Bragg peak is over half a perfect crystal's. Glassy ones have 0.15 to 0.4 of it, and some lie between.", "The hybrid's gaps of these glasses can miss those of real films by about 2 eV either way. Silica's is 9.9 eV against a measured 8.9 (Afanas'ev and Stesmans, 2000).", "The quick quench leaves defects in some films, such as molecules of water, or silicon with under four anions."], "against_photoemission": "This very pair wasn't compared. In the check's TiO₂ on monolayer MoS₂, the barrier for holes is within 0.1 eV of one group's measured value. In the check's TiO₂ on multilayer MoS₂, the barrier for holes is 2.49 eV above one group's measured value. Those two groups' measurements conflict by about 2.5 eV, once the calculated change with thickness is allowed for. This design may miss by another amount.", "this_stack": {"electron_barrier_ev": 0.171, "hole_barrier_ev": 3.086, "r2scan_gap_at_one_k_point_ev": 1.151}, "mean_of_all_stacks": {"electron_barrier_ev": 0.74, "hole_barrier_ev": 2.517, "percent_with_a_gap": 100.0}, "partly_crystallised": false, "strongest_bragg_peak_of_the_cations": 0.276, "closest_pair_across_without_hydrogen": {"atoms": "S–O", "angstrom": 2.95}, "hydrogens_on_no_anion": 0, "quench_ps": 14.7, "structure_from_learned_potential": {"lattice_angstrom": [[11.0, 0.0, 0.0], [-5.5, 9.526, 0.0], [0.0, 0.0, 25.975]], "sites_fractional": [["Mo", 0.1786, 0.6551, 0.0572], ["S", 0.8452, 0.3232, 0.9969], ["S", 0.8446, 0.3219, 0.1167], ["Mo", 0.3456, 0.9889, 0.056], ["S", 0.0125, 0.6554, 0.9979], ["S", 0.0115, 0.6563, 0.1168], ["Mo", 0.1779, 0.1562, 0.0561], ["S", 0.8449, 0.8225, 0.9966], ["S", 0.8436, 0.8222, 0.116], ["Mo", 0.3436, 0.4883, 0.0559], ["S", 0.0109, 0.1563, 0.9965], ["S", 0.0114, 0.1557, 0.1163], ["Mo", 0.5113, 0.8215, 0.0562], ["S", 0.177, 0.4893, 0.9968], ["S", 0.1784, 0.4886, 0.1168], ["Mo", 0.5104, 0.3219, 0.0565], ["S", 0.1776, 0.9887, 0.9963], ["S", 0.1801, 0.9901, 0.1153], ["Mo", 0.6771, 0.6545, 0.0559], ["S", 0.3448, 0.3225, 0.9962], ["S", 0.3439, 0.3227, 0.1161], ["Mo", 0.845, 0.9893, 0.0563], ["S", 0.5109, 0.655, 0.9959], ["S", 0.5102, 0.6537, 0.1152], ["Mo", 0.6784, 0.1557, 0.0564], ["S", 0.3438, 0.8208, 0.9967], ["S", 0.3458, 0.8232, 0.1165], ["Mo", 0.844, 0.4884, 0.0569], ["S", 0.5121, 0.1565, 0.9965], ["S", 0.5116, 0.1558, 0.1161], ["Mo", 0.0114, 0.8225, 0.0565], ["S", 0.6768, 0.4872, 0.9969], ["S", 0.6765, 0.4887, 0.1164], ["Mo", 0.0116, 0.3226, 0.0567], ["S", 0.6785, 0.9891, 0.9965], ["S", 0.6785, 0.9889, 0.116], ["O", 0.5479, 0.1168, 0.4599], ["Al", 0.6946, 0.4412, 0.5372], ["Ti", 0.0427, 0.7762, 0.3683], ["O", 0.8081, 0.4829, 0.5977], ["Ti", 0.472, 0.6823, 0.2812], ["Al", 0.8929, 0.669, 0.5889], ["Al", 0.5743, 0.6097, 0.6224], ["Ti", 0.8454, 0.5205, 0.7445], ["Al", 0.3935, 0.8637, 0.3636], ["Ti", 0.1095, 0.6852, 0.4887], ["O", 0.7842, 0.2349, 0.6292], ["O", 0.5326, 0.825, 0.7466], ["O", 0.5309, 0.9639, 0.5517], ["O", 0.2136, 0.7383, 0.3615], ["O", 0.2636, 0.2503, 0.6976], ["O", 0.1879, 0.0564, 0.3028], ["O", 0.5285, 0.9588, 0.6567], ["O", 0.2494, 0.5564, 0.7126], ["Ti", 0.2828, 0.5316, 0.4478], ["O", 0.144, 0.4577, 0.402], ["O", 0.7882, 0.6344, 0.5316], ["O", 0.0508, 0.311, 0.6624], ["O", 0.7315, 0.4352, 0.466], ["O", 0.7226, 0.9024, 0.3796], ["Al", 0.8821, 0.1455, 0.6433], ["O", 0.4449, 0.6371, 0.405], ["O", 0.3606, 0.577, 0.8096], ["O", 0.2652, 0.5905, 0.2719], ["O", 0.0208, 0.7678, 0.4545], ["O", 0.3988, 0.2642, 0.373], ["O", 0.0335, 0.4772, 0.3105], ["O", 0.9336, 0.5813, 0.3873], ["O", 0.5621, 0.4837, 0.8579], ["O", 0.8382, 0.6177, 0.9043], ["Al", 0.1662, 0.6709, 0.2943], ["Al", 0.4377, 0.9672, 0.2668], ["Ti", 0.1789, 0.3996, 0.2965], ["O", 0.9599, 0.7162, 0.7332], ["O", 0.4727, 0.146, 0.6163], ["O", 0.1917, 0.4001, 0.5078], ["O", 0.2755, 0.1493, 0.4914], ["O", 0.2897, 0.2644, 0.8118], ["Ti", 0.0155, 0.3504, 0.526], ["O", 0.5948, 0.036, 0.2329], ["Al", 0.3112, 0.0955, 0.352], ["Ti", 0.8698, 0.8863, 0.6326], ["O", 0.8077, 0.2941, 0.3944], ["O", 0.0006, 0.025, 0.4716], ["O", 0.2493, 0.277, 0.584], ["O", 0.0353, 0.4495, 0.5857], ["Ti", 0.0568, 0.112, 0.2827], ["O", 0.7374, 0.9589, 0.627], ["O", 0.0039, 0.4913, 0.4833], ["Al", 0.7441, 0.5672, 0.8479], ["O", 0.6894, 0.4593, 0.7085], ["Ti", 0.9776, 0.4419, 0.3776], ["O", 0.0634, 0.9664, 0.2191], ["O", 0.0499, 0.6204, 0.6524], ["Ti", 0.1715, 0.1747, 0.7587], ["O", 0.0787, 0.99, 0.7603], ["Ti", 0.504, 0.8154, 0.6022], ["O", 0.4753, 0.8378, 0.3101], ["O", 0.5171, 0.4037, 0.5378], ["O", 0.6811, 0.266, 0.5382], ["Al", 0.1612, 0.2392, 0.6419], ["O", 0.8523, 0.9799, 0.8012], ["O", 0.6396, 0.512, 0.3812], ["O", 0.7543, 0.6855, 0.625], ["Al", 0.653, 0.9045, 0.6939], ["O", 0.4117, 0.0185, 0.3335], ["O", 0.6909, 0.9008, 0.4907], ["O", 0.5261, 0.7571, 0.2183], ["O", 0.8587, 0.2041, 0.4829], ["O", 0.4786, 0.8814, 0.4224], ["Al", 0.7139, 0.7468, 0.5229], ["O", 0.7855, 0.0885, 0.7117], ["Al", 0.1441, 0.6304, 0.5979], ["O", 0.8594, 0.8945, 0.5563], ["Ti", 0.883, 0.8472, 0.7642], ["O", 0.3656, 0.4636, 0.3196], ["Ti", 0.6188, 0.1401, 0.5898], ["O", 0.4824, 0.4961, 0.7485], ["Ti", 0.4963, 0.3677, 0.7022], ["O", 0.0504, 0.2524, 0.7602], ["O", 0.1837, 0.9731, 0.3961], ["O", 0.5612, 0.6955, 0.5644], ["O", 0.7796, 0.7016, 0.8034], ["O", 0.688, 0.6921, 0.4554], ["O", 0.7926, 0.8504, 0.7049], ["O", 0.0508, 0.7634, 0.2984], ["O", 0.7969, 0.466, 0.8093], ["O", 0.1385, 0.2809, 0.2432], ["O", 0.2843, 0.6852, 0.4827], ["O", 0.5259, 0.7139, 0.6615], ["O", 0.3687, 0.4153, 0.4487], ["O", 0.3231, 0.717, 0.5967], ["Al", 0.7817, 0.8334, 0.3305], ["Ti", 0.3349, 0.3213, 0.5221], ["Al", 0.0754, 0.7785, 0.6804], ["O", 0.8808, 0.971, 0.2886], ["Ti", 0.4213, 0.6403, 0.74], ["Ti", 0.7295, 0.2598, 0.4591], ["Ti", 0.8568, 0.1304, 0.7768], ["O", 0.0665, 0.6994, 0.5553], ["O", 0.4688, 0.1885, 0.7199], ["O", 0.9171, 0.4167, 0.7102], ["Al", 0.0788, 0.4111, 0.722], ["O", 0.9475, 0.1762, 0.5656], ["Ti", 0.6093, 0.8052, 0.427], ["O", 0.8764, 0.7754, 0.3712], ["Ti", 0.4217, 0.4513, 0.8173], ["Al", 0.902, 0.4238, 0.6372], ["O", 0.2488, 0.9061, 0.6866], ["Ti", 0.4464, 0.4411, 0.3809], ["Ti", 0.4424, 0.9411, 0.4851], ["O", 0.0049, 0.0711, 0.6478], ["O", 0.6304, 0.6938, 0.3054], ["O", 0.8182, 0.2321, 0.8216], ["O", 0.0063, 0.8268, 0.628], ["Ti", 0.7753, 0.5997, 0.4248], ["O", 0.3567, 0.059, 0.2325], ["Ti", 0.4214, 0.0424, 0.6772], ["O", 0.4869, 0.438, 0.6429], ["O", 0.2619, 0.8231, 0.2531], ["O", 0.0777, 0.233, 0.3345], ["Ti", 0.1465, 0.9863, 0.4647], ["Al", 0.1742, 0.9255, 0.2553], ["O", 0.2666, 0.9078, 0.4911], ["O", 0.0842, 0.4941, 0.792], ["Ti", 0.8762, 0.0415, 0.5114], ["H", 0.5628, 0.8584, 0.2136], ["H", 0.9688, 0.8979, 0.2099], ["H", 0.6767, 0.0511, 0.2516], ["H", 0.3933, 0.1585, 0.2298], ["H", 0.017, 0.4254, 0.8159], ["H", 0.7846, 0.2993, 0.8192], ["H", 0.9298, 0.628, 0.9045], ["H", 0.1801, 0.5293, 0.8057]]}, "structure_after_r2scan": {"lattice_angstrom": [[11.0, 0.0, 0.0], [-5.5, 9.526, 0.0], [0.0, 0.0, 25.975]], "sites_fractional": [["Mo", 0.2081, 0.6364, 0.0554], ["S", 0.874, 0.3025, 0.9953], ["S", 0.8742, 0.303, 0.1157], ["Mo", 0.3746, 0.9693, 0.055], ["S", 0.0409, 0.6358, 0.9954], ["S", 0.0409, 0.6364, 0.1153], ["Mo", 0.2072, 0.1359, 0.0553], ["S", 0.8743, 0.8048, 0.9955], ["S", 0.8736, 0.8021, 0.1152], ["Mo", 0.3742, 0.4693, 0.0551], ["S", 0.0406, 0.1365, 0.9953], ["S", 0.0413, 0.1372, 0.1156], ["Mo", 0.5411, 0.8024, 0.0552], ["S", 0.2075, 0.4695, 0.9952], ["S", 0.2084, 0.4702, 0.1156], ["Mo", 0.5405, 0.3022, 0.0554], ["S", 0.2076, 0.9696, 0.9949], ["S", 0.2081, 0.9687, 0.1146], ["Mo", 0.7076, 0.6355, 0.0547], ["S", 0.374, 0.3023, 0.9952], ["S", 0.3737, 0.3024, 0.1156], ["Mo", 0.8743, 0.9702, 0.0557], ["S", 0.5409, 0.6358, 0.9946], ["S", 0.5418, 0.6351, 0.1145], ["Mo", 0.7076, 0.1361, 0.0556], ["S", 0.3746, 0.8024, 0.995], ["S", 0.3747, 0.8031, 0.1155], ["Mo", 0.8736, 0.4689, 0.0553], ["S", 0.5415, 0.1363, 0.9951], ["S", 0.5406, 0.1357, 0.1154], ["Mo", 0.0408, 0.803, 0.055], ["S", 0.7062, 0.4675, 0.9952], ["S", 0.7071, 0.4693, 0.1154], ["Mo", 0.0411, 0.3034, 0.0555], ["S", 0.7079, 0.9698, 0.9954], ["S", 0.7073, 0.969, 0.1157], ["O", 0.5379, 0.1189, 0.4619], ["Al", 0.6865, 0.4518, 0.5379], ["Ti", 0.0322, 0.787, 0.3683], ["O", 0.8006, 0.4925, 0.5982], ["Ti", 0.4493, 0.659, 0.2875], ["Al", 0.8874, 0.6782, 0.5876], ["Al", 0.571, 0.6216, 0.6245], ["Ti", 0.833, 0.5407, 0.7479], ["Al", 0.3819, 0.8632, 0.3627], ["Ti", 0.1163, 0.7064, 0.4843], ["O", 0.7807, 0.2424, 0.6298], ["O", 0.5278, 0.8271, 0.7512], ["O", 0.5246, 0.9707, 0.5544], ["O", 0.1988, 0.7409, 0.3665], ["O", 0.252, 0.2663, 0.6988], ["O", 0.1966, 0.066, 0.2965], ["O", 0.5185, 0.9602, 0.6611], ["O", 0.2388, 0.5618, 0.7159], ["Ti", 0.2723, 0.5382, 0.4453], ["O", 0.1463, 0.4505, 0.3942], ["O", 0.7782, 0.6458, 0.5324], ["O", 0.0355, 0.3232, 0.6656], ["O", 0.7299, 0.4468, 0.4684], ["O", 0.7153, 0.9139, 0.3798], ["Al", 0.8658, 0.1513, 0.6559], ["O", 0.4328, 0.6433, 0.4034], ["O", 0.3512, 0.5793, 0.8137], ["O", 0.2445, 0.5831, 0.2842], ["O", 0.0194, 0.7881, 0.456], ["O", 0.3974, 0.2628, 0.3747], ["O", 0.0117, 0.4781, 0.319], ["O", 0.9212, 0.5954, 0.3907], ["O", 0.5614, 0.4884, 0.8566], ["O", 0.8436, 0.6436, 0.9008], ["Al", 0.1464, 0.6676, 0.2987], ["Al", 0.4317, 0.9497, 0.2644], ["Ti", 0.1522, 0.3938, 0.3095], ["O", 0.9597, 0.7328, 0.7281], ["O", 0.4719, 0.1557, 0.6175], ["O", 0.196, 0.4186, 0.5081], ["O", 0.2596, 0.1566, 0.4945], ["O", 0.2804, 0.2693, 0.8117], ["Ti", 0.014, 0.3554, 0.5236], ["O", 0.5878, 0.0125, 0.2311], ["Al", 0.3089, 0.0992, 0.3483], ["Ti", 0.8644, 0.9007, 0.6282], ["O", 0.8018, 0.3075, 0.3972], ["O", 0.9867, 0.0301, 0.4654], ["O", 0.245, 0.2969, 0.5866], ["O", 0.0229, 0.4529, 0.5821], ["Ti", 0.0532, 0.1146, 0.2823], ["O", 0.7309, 0.971, 0.6298], ["O", 0.0299, 0.5114, 0.4693], ["Al", 0.7437, 0.5678, 0.8477], ["O", 0.6762, 0.4672, 0.7119], ["Ti", 0.9729, 0.4585, 0.3877], ["O", 0.0604, 0.9703, 0.2184], ["O", 0.0454, 0.6312, 0.6479], ["Ti", 0.1593, 0.1859, 0.759], ["O", 0.0712, 0.001, 0.7574], ["Ti", 0.4955, 0.8243, 0.6046], ["O", 0.459, 0.8268, 0.3105], ["O", 0.5089, 0.4125, 0.5375], ["O", 0.6744, 0.2763, 0.5391], ["Al", 0.1495, 0.2553, 0.6429], ["O", 0.8411, 0.9727, 0.8035], ["O", 0.629, 0.5147, 0.382], ["O", 0.7525, 0.7009, 0.626], ["Al", 0.6419, 0.9039, 0.6971], ["O", 0.4037, 0.0157, 0.3311], ["O", 0.676, 0.9084, 0.4897], ["O", 0.4728, 0.6921, 0.2195], ["O", 0.8486, 0.2161, 0.4829], ["O", 0.4741, 0.8923, 0.4204], ["Al", 0.701, 0.7561, 0.5223], ["O", 0.7709, 0.0909, 0.7174], ["Al", 0.1367, 0.6337, 0.5935], ["O", 0.8476, 0.9072, 0.5544], ["Ti", 0.8802, 0.8512, 0.7619], ["O", 0.3559, 0.4596, 0.3207], ["Ti", 0.6154, 0.149, 0.5893], ["O", 0.4709, 0.5025, 0.7507], ["Ti", 0.4848, 0.3754, 0.7033], ["O", 0.0342, 0.2601, 0.763], ["O", 0.1751, 0.9847, 0.393], ["O", 0.5554, 0.7066, 0.5668], ["O", 0.7789, 0.6825, 0.7943], ["O", 0.6724, 0.6972, 0.4561], ["O", 0.7896, 0.8612, 0.7052], ["O", 0.0369, 0.7642, 0.3008], ["O", 0.7993, 0.4646, 0.8115], ["O", 0.1004, 0.2867, 0.2517], ["O", 0.2956, 0.708, 0.4827], ["O", 0.5211, 0.7229, 0.6639], ["O", 0.3592, 0.4214, 0.4481], ["O", 0.3152, 0.7211, 0.5967], ["Al", 0.7732, 0.8418, 0.3315], ["Ti", 0.3255, 0.3312, 0.5234], ["Al", 0.0716, 0.7902, 0.6752], ["O", 0.876, 0.9771, 0.2899], ["Ti", 0.409, 0.6435, 0.7451], ["Ti", 0.7135, 0.266, 0.4599], ["Ti", 0.8458, 0.1281, 0.7827], ["O", 0.0587, 0.7, 0.5503], ["O", 0.4567, 0.1965, 0.7208], ["O", 0.9089, 0.438, 0.7111], ["Al", 0.0644, 0.4239, 0.7259], ["O", 0.969, 0.1889, 0.5554], ["Ti", 0.5981, 0.8112, 0.4255], ["O", 0.8632, 0.783, 0.3742], ["Ti", 0.4138, 0.4546, 0.8199], ["Al", 0.8967, 0.434, 0.6379], ["O", 0.243, 0.9197, 0.6829], ["Ti", 0.4344, 0.4365, 0.3813], ["Ti", 0.4342, 0.9369, 0.4852], ["O", 0.9938, 0.0867, 0.649], ["O", 0.6218, 0.6992, 0.3086], ["O", 0.793, 0.2188, 0.8263], ["O", 0.0041, 0.8417, 0.6226], ["Ti", 0.764, 0.6083, 0.4244], ["O", 0.361, 0.046, 0.227], ["Ti", 0.4176, 0.0527, 0.6781], ["O", 0.4846, 0.4489, 0.6436], ["O", 0.2458, 0.814, 0.2555], ["O", 0.0912, 0.2171, 0.3413], ["Ti", 0.1385, 0.9978, 0.4617], ["Al", 0.1787, 0.9334, 0.2505], ["O", 0.2639, 0.9199, 0.4876], ["O", 0.077, 0.511, 0.794], ["Ti", 0.8684, 0.0523, 0.5056], ["H", 0.5485, 0.7813, 0.2075], ["H", 0.9779, 0.9081, 0.199], ["H", 0.6667, 0.0139, 0.2474], ["H", 0.4101, 0.1432, 0.2176], ["H", 0.0012, 0.4688, 0.8187], ["H", 0.7761, 0.2982, 0.8217], ["H", 0.9353, 0.6562, 0.9062], ["H", 0.1668, 0.5347, 0.8107]]}, "definitions": "The barrier for holes is the channel's valence edge less the insulator's, and that for electrons is the insulator's conduction edge less the channel's. By our own rule, the glass's valence edge passes over one filled level for every 20 anions, which in oxides usually puts it 0.2 to 0.7 eV under the highest, and with nitrogen can put it further. Its conduction edge passes over up to as many empty levels that are spread over fewer than ten atoms.", "run_times": ["r²SCAN and HSE06 on the channel in our DFT code, 2 runs (3 to 12 atoms): 8 to 30 s each on 16 vCPUs (AMD EPYC, Intel Xeon).", "melt, quench and vibrations of the glass with PET-MAD, 6 runs (112 atoms): 2,667 to 2,996 s each on 4 vCPUs (AMD EPYC).", "r²SCAN relaxation of the glass in our DFT code, 6 runs (112 atoms): 187 to 575 s each on 16 vCPUs (AMD EPYC, Intel Xeon).", "levels of the glass in our DFT code, once with HSE06 and twice with dielectric-dependent PBE0, 6 runs (112 atoms): 313 to 1,207 s each on 16 vCPUs (AMD EPYC, Intel Xeon).", "melt and quench of the film with PET-MAD, 16 runs (138 atoms): 1,746 to 2,521 s each on 4 vCPUs (AMD EPYC).", "relaxation of the sheet on the film with PET-MAD and D3, 16 runs (174 atoms): 382 to 803 s each on 4 vCPUs (AMD EPYC).", "r²SCAN+rVV10 relaxation of the stack in our DFT code, 16 runs (174 atoms): 87 to 188 s each on 16 vCPUs (AMD EPYC, Intel Xeon)."]}